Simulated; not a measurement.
{"formula": "HeSiO2", "space_group": "R-3c", "property": "Bader charges", "method": {"name": "r²SCAN, with Bader's analysis of the density", "program": "our DFT code", "known_error": "In our tests on over 100 crystals, our DFT code's and VASP's mean charges of an element differed by 0.01 e in the median, and by about 0.3 e at most, in perchlorates, where our DFT code's match a calculation with all the electrons."}, "notes": ["A Bader charge is not an oxidation state: in a salt it's usually smaller, and in an alloy it also counts how the atoms share the space.", "Our own script averages the atoms' charges, and gives any maximum of the density on a bond between two like atoms of a non-metal or metalloid to those atoms.", "The remaining notes are on the crystal's structure and ground state.", "The gap in r²SCAN is typically 20 to 30% too narrow, by our tests."], "values": {"mean_charges_e": {"He": -0.01, "Si": 3.38, "O": -1.68}, "mean_basin_volumes_Å3": {"He": 10.9, "Si": 2.6, "O": 17.8}}, "structure": {"cell": {"a": 5.164, "c": 25.705}, "sites": [["He", "12c", 0, 0, 0.1825], ["Si", "12c", 0, 0, 0.0624], ["O", "6b", 0, 0, 0], ["O", "18e", 0.4479, 0, 0.25]], "relaxed_in": "r²SCAN", "starting_structure": "a calculated one from the Materials Project"}, "ground_state": {"method": "r²SCAN", "program": "our DFT code", "energy_above_hull_meV_per_atom": 19, "magnetic_order": "none"}, "run_times": {"this_property": ["Our DFT code, r²SCAN single point with Bader charges (16 atoms, 196 k-points): 23 s on 4 vCPUs (Intel Xeon)."]}}